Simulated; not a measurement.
{"formula": "CsSnCl3", "space_group": "Pm-3m", "property": "the gap and the moments in a hybrid functional", "method": {"name": "a hybrid functional, starting from the crystal as relaxed in r²SCAN+rVV10", "program": "dft", "settings": {"hybrid": "r2SCAN0"}, "run_in": "r²SCAN0", "as_run": ["The DFT code calculated the crystal as relaxed in r²SCAN+rVV10, with no atom moved, in r²SCAN0, which has 25% exact exchange at every range, with the rest of exchange and correlation from r²SCAN."], "in_general": "Bands and any moments are made self-consistent in the hybrid from the ground state's magnetic order, with atoms held and without spin–orbit coupling. The less a crystal screens, the more exact exchange it needs. In our tests against 125 nonmagnetic solids' measured gaps, HSE06 was mostly nearer where PBE0 gave under 5 eV, which averaged 0.5 too wide. PBE0 was nearer above. Beyond 6.5 eV both fell short. The DFT code gives the levels and the moments, and our own scripts find the band edges among them."}, "notes": ["The DFT code calculated the crystal as relaxed in r²SCAN+rVV10, with no atom moved, in r²SCAN0, which has 25% exact exchange at every range, with the rest of exchange and correlation from r²SCAN."], "structure": {"cell": {"a": 5.521}, "sites": [["Cs", "1a", 0, 0, 0], ["Sn", "1b", 0.5, 0.5, 0.5], ["Cl", "3c", 0, 0.5, 0.5]], "relaxed_in": "r²SCAN+rVV10", "starting_structure": "a calculated one from the Materials Project"}, "values": {"band_gap_by_r²SCAN0_in_eV": 1.75}, "notes_on_the_results": {"notes": ["Band gap (r²SCAN0): 1.75 eV, direct, at R. r²SCAN+rVV10's own gap is 0.81 eV, and direct."]}, "run_times": {"this_calculation": ["r²SCAN0 single point (5 atoms, 5×5×5 k-mesh): 14 s on 16 vCPUs (Intel Xeon).", "r²SCAN0 single point with band energies (5 atoms, 5×5×5 k-mesh, bands at 1 k-point): 10 s on 16 vCPUs (AMD EPYC).", "Together these used 6.4 vCPU-minutes."]}}